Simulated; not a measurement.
{"formula": "Ba7SrCu7CoO24", "space_group": "R3m", "property": "orbital make-up of the electronic states", "method": {"name": "r²SCAN, with Löwdin's projections of the states", "program": "our DFT code", "known_error": "In our tests on 61 crystals, our DFT code and VASP agreed within 0.05 eV on a centre and 1 point on a share nine times in ten, but another choice of orbitals often changes a share by 10 to 60% of itself, and typically moves a centre by 0.1 eV, or by 0.3 for an early metal's d and 0.7 for a metal's p."}, "notes": ["Our DFT code projects the states on free atoms' orbitals, made orthogonal by Löwdin's method, and our own script averages over energy, so counts and shares are approximate.", "A shell's centre is the mean energy of the middle 80% of its filled states, over all its element's atoms, and its marks are the means around their 10% and 90% points. Its count includes its share of the bonds, so a formally empty shell has one too.", "What a shell has below the lowest energy that is counted, as in the 2s bands of N, O and F, is left out, so its count can be short.", "Energies are from the Fermi level, and states are counted down to −12 eV, or −17 for Ba 5p. A shell may have gaps between its marks, so its centre is a mean and needn't be a level. Weight in a distant band can pull a mark far out, and the centre too.", "Densities of states are of both spins, and are converged to about 5%, except beside narrow peaks and in dips. Those at the Fermi level are averaged over about 0.1 eV, so beside a steep edge they take in its tail.", "The rest of the states lies in shells that aren't named, such as most elements' outer s, or in no orbital, as between the atoms. Most metals' empty p shells aren't projected on, so their neighbours' counts and shares take in part of that weight.", "The empty d shells of Ba and Sr are projected on for the shares, and not for the counts.", "The d shells of Ba and Sr are wide enough to take in part of the neighbours' states, so their weight at the Fermi level can be too high.", "These states are calculated without spin–orbit coupling, which would split Ba 5p.", "The remaining notes are on the crystal's structure and ground state.", "Without a U, r²SCAN can turn an insulating oxide or halide with moments into a metal.", "r²SCAN can give a metal moments that are too large, or that the real one lacks, and can choose the wrong order."], "structure": {"cell": {"a": 11.124, "c": 13.615}, "sites": [["Ba", "3a", 0, 0, 0], ["Ba", "9b", 0.1659, 0.8341, 0.3322], ["Ba", "9b", 0.1675, 0.8325, 0.8329], ["Sr", "3a", 0, 0, 0.4968], ["Cu", "3a", 0, 0, 0.2496], ["Cu", "9b", 0.167, 0.833, 0.0827], ["Cu", "9b", 0.1664, 0.8336, 0.5823], ["Co", "3a", 0, 0, 0.7476], ["O", "9b", 0.079, 0.921, 0.6667], ["O", "9b", 0.0838, 0.9162, 0.1663], ["O", "9b", 0.2518, 0.7482, 0.0029], ["O", "9b", 0.2534, 0.7466, 0.4948], ["O", "18c", 0.001, 0.2446, 0.4995], ["O", "18c", 0.0828, 0.4156, 0.6652]], "relaxed_in": "r²SCAN", "starting_structure": "a calculated one from the Materials Project"}, "values": {"filled_shells": {"Ba 5p": {"electrons_per_atom": 5.9, "centre_eV": -9.61, "lower_mark_eV": -10.0, "upper_mark_eV": -7.3}, "Cu 3d": {"electrons_per_atom": 9.0, "centre_eV": -3.23, "lower_mark_eV": -4.8, "upper_mark_eV": -0.9}, "Co 3d": {"electrons_per_atom": 6.8, "centre_eV": -4.4, "lower_mark_eV": -5.9, "upper_mark_eV": -1.4}, "O 2p": {"electrons_per_atom": 5.0, "centre_eV": -2.03, "lower_mark_eV": -5.1, "upper_mark_eV": -0.4}}, "states_at_the_fermi_level_per_eV_per_atom": 0.62, "mean_states_per_eV_per_atom_in_ranges_from_the_fermi_level": {"−1.5 to 0 eV": 1.38, "−0.3 to 0 eV": 0.8, "0 to 0.3 eV": 0.43, "0 to 1.5 eV": 0.31}, "shares_at_the_fermi_level_percent": {"O 2p": 84, "Cu 3d": 11, "Co 3d": 1, "Ba 5d": 1, "the rest": 3}, "states_at_the_fermi_level_per_eV_per_atom_of_its_element": {"Ba 5d": 0.031, "Sr 4d": 0.029, "Cu 3d": 0.39, "Co 3d": 0.31, "O 2p": 0.87}}, "ground_state": {"method": "r²SCAN", "program": "our DFT code", "energy_above_hull_meV_per_atom": 178, "magnetic_order": "ferromagnetic"}, "notes_on_the_results": {"notes": ["Within 1.5 eV of the Fermi level the density of states, per eV and atom and averaged over about 0.1 eV, is highest (1.98) at −0.95 eV. It stays above half of that from −1.53 to −0.23 eV, which reaches beyond those 1.5 eV. Within 1.5 eV of the Fermi level it is lowest (0.17) at +1.40 eV."]}, "run_times": {"this_property": ["Our DFT code, r²SCAN single point with density of states, 4 runs (40 atoms, 9×9×9 k-mesh for the density of states, spin-polarised): from 5.6 min (5×5×5 k-mesh) to 24 min (7×7×7 k-mesh) on 16 vCPUs, summing to 54 min.", "Of these, the runs added for the analysis of the shells (methods run: r²SCAN) used 8.3 vCPU-hours.", "Of these, the runs added for the analysis of the Fermi level (methods run: r²SCAN) used 6.1 vCPU-hours.", "A calculation may also rest on runs that weren't added for it."]}}